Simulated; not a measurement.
{"formula": "P3N5", "space_group": "C2/c", "property": "point defect", "of": {"defect": "interstitial H"}, "method": {"name": "r²SCAN supercell at one k-point, searched from several starting structures in PBEsol, corrected for its size, and set against HSE06's band edges", "program": "VASP 6.6.1, with our DFT code for the band edges and the permittivity, and pydefect 0.10.1 for the correction", "known_error": "Hydrogen's levels were 0.07 eV from measured ones on average in eight semiconductors, though in wide gaps it came out deep where a shallow state is also seen; formation energies were 0.5 eV off for Schottky and Frenkel pairs, nearly all in halides, and a like calculation of neutral oxygen vacancies was 0.8 eV off."}, "notes": ["Charges from +1 to −1 were calculated, in a supercell of 80 atoms whose images lie 9.7 Å apart. There, at one mean-value k-point, away from Γ, VASP relaxed twelve defect structures with PBEsol, and then, with r²SCAN, the best at each charge that the defect held. A relaxation stops, often at its first step in the second functional, once it is predicted to gain under 4 meV more in the first or 8 meV in the second, and that gain is counted. One that runs out of steps may have up to 50 meV left. The size correction (after Kumagai and Oba) uses a static permittivity of 7.7 to 8.7 by axis.", "Only its likeliest places were calculated, so a lower one may have been missed. Only the nearest neighbours are listed, so longer bonds may be left out. HSE06 often makes so wide a gap too narrow, by a few tenths of an eV or, in the widest, by over 2 eV, so levels may lie further from one edge or both than is given, and one just inside the true gap may be missed. The edges' error also passes into the formation energies of charged states, and of those with a shallow or localised carrier.", "The remaining notes are on the crystal's structure and ground state.", "A measured crystal that otherwise matches it is reported with a distortion to a lower symmetry, which the calculated one lacks.", "The gap in r²SCAN is typically 20 to 30% too narrow, by our tests."], "values": {"host_band_gap_eV": 5.06, "stable_charges": [1, -1], "transition_levels": [{"charges": "+1/-1", "above_valence_band_eV": 2.52, "below_conduction_band_eV": 2.54}], "formation_energy_with_fermi_level_at_valence_band_top_eV": {"+1": -1.02, "-1": 4.01}, "formation_energy_with_fermi_level_in_mid_gap_eV": 1.48, "growth_for_these_energies": {"favours_the_defect": "most", "chemical_potentials_from_elements_at_0_K_eV": {"H": -0.71}, "in_equilibrium_with": ["H₂ gas at 1000 K and 1 bar"]}}, "structure": {"cell": {"a": 8.132, "b": 5.862, "c": 9.183, "beta": 115.73}, "sites": [["P", "4e", 0, 0.4825, 0.25], ["P", "8f", 0.134, 0.2041, 0.0551], ["N", "4a", 0, 0, 0], ["N", "8f", 0.1315, 0.3612, 0.1914], ["N", "8f", 0.1448, 0.3554, 0.9001]], "relaxed_in": "r²SCAN", "starting_structure": "a measured one from the Crystallography Open Database"}, "ground_state": {"method": "r²SCAN", "program": "our DFT code", "energy_above_hull_meV_per_atom": 0, "magnetic_order": "none"}, "notes_on_the_results": {"notes": ["Aligned by the mean electrostatic potential, HSE06's valence-band top lies 0.64 eV below r²SCAN's, and its conduction-band bottom 0.27 eV above r²SCAN's, whose gap is 4.14 eV with the supercell's settings. Unless it is said below, a deep level stays put while those edges move, so its depth changes by that edge's shift.", "The level (+1/−1) takes more than one electron at once (negative U), and there the charge 0 lies 1.04 eV higher.", "At a charge of +1, it has 1 N at 1.03 Å. At a charge of −1, it has 1 P at 1.41 Å.", "With the Fermi level at the valence-band top, the formation energy is 2.53 eV at a charge of 0. By these runs that charge is never stable.", "H₂ is taken as no richer than at 1000 K and 1 bar, and all else is at 0 K. With the Fermi level less than 1.02 eV above the valence-band top, or less than 1.04 eV below the conduction-band bottom, its energy is below zero, so it would form until it had pushed the Fermi level back.", "The remaining notes are on the crystal's structure and ground state.", "The crystal's relaxation began in space group Cc with 16 atoms in the primitive cell, and ended within 0.03 Å of the higher symmetry of space group C2/c."]}, "run_times": {"this_property": ["Our DFT code, r²SCAN single point (16 atoms, 50 k-points): 17 s on 4 vCPUs (Intel Xeon).", "Our DFT code, r²SCAN single point (16 atoms, 192 k-points): 9 s on 16 vCPUs (AMD EPYC).", "Our DFT code, HSE06 single point with band energies (16 atoms, 30 k-points, bands at 2 k-points): 54 s on 16 vCPUs (AMD EPYC).", "Our DFT code, r²SCAN single point with band energies (16 atoms, 120 k-points, bands at 4 k-points): 15 s on 4 vCPUs (AMD EPYC).", "Our DFT code, r²SCAN DFPT Γ-point phonons, permittivity and Born charges with their ground state (16 atoms, 50 k-points, further k-points of its own for the field's response): 37 s on 16 vCPUs (AMD EPYC).", "pydefect, finite-size charge corrections, 18 runs: 2 to 4 s each on 4 vCPUs, summing to 53 s.", "Its runs, timed or not, include those on the perfect crystal, and any on an element, but not those behind its hull of competing phases."]}}